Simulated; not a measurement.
{"formula": "Mn2FeNiN", "space_group": "P4/mmm", "property": "Bader charges", "method": {"name": "r²SCAN, with Bader's analysis of the density", "program": "our DFT code", "known_error": "In our tests on over 100 crystals, our DFT code's and VASP's mean charges of an element differed by 0.01 e in the median, and by about 0.3 e at most, in perchlorates, where our DFT code's match a calculation with all the electrons."}, "notes": ["A Bader charge is not an oxidation state: in a salt it's usually smaller, and in an alloy it also counts how the atoms share the space.", "Our own script averages the atoms' charges, and gives any maximum of the density on a bond between two like atoms of a non-metal or metalloid to those atoms.", "Electrons between the atoms, as in an electride, count as an atom's unless the density has a maximum there.", "The remaining notes are on the crystal's structure and ground state.", "r²SCAN can give a metal moments that are too large, or that the real one lacks, and can choose the wrong order.", "r²SCAN's large moments on Mn made several metals' volumes over 5% too large in our tests."], "values": {"mean_charges_e": {"Mn": 0.81, "Fe": 0.61, "Ni": -0.59, "N": -1.64}, "mean_basin_volumes_Å3": {"Mn": 11.0, "Fe": 11.3, "Ni": 15.6, "N": 9.0}}, "structure": {"cell": {"a": 3.904, "c": 3.796}, "sites": [["Mn", "2e", 0, 0.5, 0.5], ["Fe", "1a", 0, 0, 0], ["Ni", "1c", 0.5, 0.5, 0], ["N", "1b", 0, 0, 0.5]], "relaxed_in": "r²SCAN", "starting_structure": "a calculated one from the Alexandria database"}, "ground_state": {"method": "r²SCAN", "program": "our DFT code", "energy_above_hull_meV_per_atom": 113, "magnetic_order": "ferromagnetic"}, "run_times": {"this_property": ["Our DFT code, r²SCAN single point with Bader charges (5 atoms, 1,458 k-points, spin-polarised): 51 s on 4 vCPUs (Intel Xeon)."]}}